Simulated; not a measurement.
{"formula": "LiReO2F4", "space_group": "P-42_1m", "property": "Seebeck coefficient against doping and temperature", "of": {"carriers": "holes"}, "method": {"name": "Boltzmann equation at a constant relaxation time, on r²SCAN's bands with spin–orbit coupling and without rVV10", "program": "The DFT code and BoltzTraP2 26.3.1", "known_error": "In our only tests with gaps over 1 eV in r²SCAN, on three oxides and TiCoSb, whose gaps reach 2.2 eV, it fell short of all 14 measured coefficients, typically by a third. Our checks add no k-points between the lines that a note describes, so a value can occasionally be off by several times what they show, above all where many bands cross near an edge, as in a supercell."}, "notes": ["Each mass is that of one parabolic band with as many holes and the same conductivity or Seebeck coefficient.", "The values without an axis are for grains of all orientations side by side.", "While one sign of carrier conducts, the coefficient depends on how the relaxation time changes with energy, and not on its length. The second set of values has scattering in proportion to the density of states, which in doped crystals missed measurements by more, nearly always falling short, and sometimes had the wrong sign.", "Doping only moves the Fermi level in the static crystal's bands, which is crude at 10²¹ per cm³. Phonon drag and polarons are left out, and whether the crystal can be so doped or so heated isn't calculated.", "The remaining notes are on the crystal's structure and ground state.", "The gap of a halide in r²SCAN+rVV10 is typically 25 to 35% too narrow, by our tests.", "With spin–orbit coupling a gap in r²SCAN+rVV10 is usually too narrow, so it needn't be nearer the real one than the gap without."], "caution": "Some of these results are doubtful; see the notes after them.", "values": {"net_doping_per_cm3": [1e+18, 1e+19, 1e+20, 1e+21], "seebeck_coefficient_microvolt_per_K": {"300 K": [862, 663, 465, 263], "600 K": [864, 665, 466, 265], "900 K": [863, 665, 466, 264]}, "seebeck_coefficient_with_scattering_by_density_of_states_microvolt_per_K": {"300 K": [864, 666, 467, 267], "600 K": [870, 671, 473, 271], "900 K": [869, 671, 472, 270]}, "seebeck_coefficient_by_axis_microvolt_per_K": {"a": {"300 K": [854, 655, 456, 255], "600 K": [858, 660, 461, 259], "900 K": [859, 661, 462, 260]}, "c": {"300 K": [900, 702, 503, 302], "600 K": [883, 685, 486, 284], "900 K": [876, 677, 479, 277]}}, "conductivity_over_relaxation_time_1e18_per_ohm_m_s": {"300 K": [0.00035, 0.0035, 0.035, 0.34], "600 K": [0.0002, 0.002, 0.02, 0.19], "900 K": [0.00014, 0.0014, 0.014, 0.13]}, "conductivity_over_relaxation_time_by_axis_1e18_per_ohm_m_s": {"a": {"300 K": [0.00044, 0.0044, 0.044, 0.42], "600 K": [0.00023, 0.0023, 0.023, 0.22], "900 K": [0.00016, 0.0016, 0.016, 0.15]}, "c": {"300 K": [0.00019, 0.0019, 0.019, 0.19], "600 K": [0.00013, 0.0013, 0.013, 0.13], "900 K": [9.9e-05, 0.00099, 0.0099, 0.096]}}, "fermi_level_below_the_valence_band_top_eV": {"300 K": [-0.23, -0.17, -0.11, -0.05], "600 K": [-0.48, -0.36, -0.24, -0.12], "900 K": [-0.74, -0.56, -0.38, -0.2]}, "conductivity_mass_in_electron_masses": {"300 K": [80, 80, 80, 83], "600 K": [140, 140, 140, 150], "900 K": [200, 200, 200, 210]}, "seebeck_mass_in_electron_masses": {"300 K": [17, 17, 17, 16], "600 K": [8.8, 8.8, 8.7, 8.2], "900 K": [5.8, 5.8, 5.8, 5.5]}, "highest_power_factor_over_relaxation_time_1e10_W_per_m_K2_s": {"300 K": 2.4, "600 K": 1.3, "900 K": 0.93}, "doping_at_that_power_factor_per_cm3": {"300 K": 1e+21, "600 K": 1e+21, "900 K": 1e+21}, "seebeck_coefficient_at_that_power_factor_microvolt_per_K": {"300 K": 263, "600 K": 265, "900 K": 264}, "gap_of_these_bands_eV": 3.65}, "structure": {"cell": {"a": 4.644, "c": 8.763}, "sites": [["Li", "2c", 0, 0.5, 0.0801], ["Re", "2c", 0, 0.5, 0.7219], ["O", "4e", 0.2, 0.7, 0.6023], ["F", "4e", 0.1885, 0.6885, 0.9047], ["F", "4e", 0.2195, 0.7195, 0.2402]], "relaxed_in": "r²SCAN+rVV10", "starting_structure": "a measured one from the Crystallography Open Database"}, "ground_state": {"method": "r²SCAN+rVV10", "program": "dft", "energy_above_hull_meV_per_atom": 0, "magnetic_order": "none"}, "notes_on_the_results": {"notes": ["The holes are so heavy that they may hop rather than move in bands, which the calculation assumes.", "The bands have a gap of 3.65 eV, against a gap of 3.78 eV without spin–orbit coupling.", "Within 0.3 eV of their top, the valence bands have maxima at A (one valley, shared by 2 bands). Valleys with a barrier of under 15 meV between them count as one. Where two bands cross, the interpolation can make the crossing look like a valley.", "The sums count the calculated bands' states within 1.2 eV of the band edges, with BoltzTraP2's limit on the Fermi function's argument (fd._FD_XMAX) set to 60. For the second set, our script finds the mean squared velocity at each energy in bins of 0.005 meV, on up to eight randomly shifted k-meshes.", "BoltzTraP2 interpolated the bands from 175 k-points that symmetry leaves distinct, and misses further points near the edges by about 1 meV. The crystal's lattice planes lie up to 8.8 Å apart, so each k-point near a band edge was put on a line of 12 across the zone, at right angles to those planes. As a check, the sums were repeated with lines of half as many, and with a Fourier series that is smoother from one line to the next, each time with other random shifts. That changes the given tables of Seebeck coefficients and conductivities by 1% or less, with a coefficient's size taken as at least 86 μV/K and at most 500.", "The highest power factor is sought among the dopings of 10¹⁷ to 10²¹ per cm³ that give the coefficient the carriers' own sign, and leave the Fermi level within 0.5 eV of the gap. At 300, 600 and 900 K it is still rising at one of those limits."]}, "run_times": {"this_property": ["r²SCAN single point, 2 runs (16 atoms): 7 s (75 k-points) and 13 s (192 k-points) on 4 vCPUs (AMD EPYC).", "r²SCAN single point with band energies, 2 runs (16 atoms, 75 k-points): 7 s (bands at 12 k-points) and 18 s (bands at 59 k-points) on 4 vCPUs (AMD EPYC).", "r²SCAN+SOC single point with band energies, 2 runs (16 atoms, 75 k-points): 12 s (bands at 30 k-points) and 20 s (bands at 64 k-points) on 16 vCPUs (AMD EPYC).", "r²SCAN+SOC single point with band energies (16 atoms, 75 k-points, bands at 119 k-points): 4.0 min on 4 vCPUs (Intel Xeon).", "BoltzTraP2, band interpolation and Boltzmann transport, 3 runs (16 atoms, 28 bands): from 22 s (94 irreducible k-points) to 31 s (175 irreducible k-points) on 4 vCPUs (AMD EPYC), summing to 80 s.", "BoltzTraP2, band interpolation and search for valleys (16 atoms, 28 bands, 62 irreducible k-points): 2 s on 4 vCPUs (AMD EPYC).", "Together these used 33 vCPU-minutes."]}}